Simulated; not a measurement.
{"formula": "Sc2CuIn", "space_group": "Fm-3m", "property": "relaxed structure and formation energy", "method": {"name": "r²SCAN", "program": "dft", "known_error": "On alloys and other crystals with few anions or none in our tests, it missed measured formation enthalpies by 0.05 eV per atom and volumes by 1.5% on average. Its competing phases and elements may have used any of our builds. Put on one zero, their energies agreed within 0.13 meV per atom in nine of ten, but about one magnetic run in fifty ended in another state."}, "notes": ["A learned potential took the relaxation's first steps, and DFT finished it. No distortion of lower symmetry was looked for, except any that an order of spins or orbitals brings, so the crystal may be unstable against one.", "The hull is built from a list of measured and predicted phases of these elements, in the same method. Most of those were relaxed by a learned potential and then loosely by DFT, which in a few left the potential's cell as it was.", "In our tests the cohesive energies of 22 transition metals missed by 0.4 eV per atom on average, and a compound carries its elements' errors in proportion.", "The states at the Fermi level are averaged over about 0.1 eV.", "The formation energy is relative to hcp Sc (ferromagnetic in r²SCAN, unlike the real metal; the moments lower that metal by about 40 meV per Sc atom), fcc Cu and tetragonal In."], "structure": {"cell": {"a": 6.83}, "sites": [["Sc", "8c", 0.25, 0.25, 0.25], ["Cu", "4a", 0, 0, 0], ["In", "4b", 0.5, 0.5, 0.5]], "relaxed_in": "r²SCAN", "before_relaxation": {"source": "a calculated one from the Alexandria database", "space_group": "Fm-3m", "cell": {"a": 6.869}, "sites": [["Sc", "8c", 0.25, 0.25, 0.25], ["Cu", "4a", 0, 0, 0], ["In", "4b", 0.5, 0.5, 0.5]]}}, "values": {"formation_energy_eV_per_atom": -0.369, "energy_above_hull_meV_per_atom": 72, "cohesive_energy_eV_per_atom": 3.96, "band_gap_eV": 0.0, "states_at_fermi_level_per_eV_per_atom": 0.59, "unenhanced_sommerfeld_coefficient_mJ_per_K2_per_mol_of_atoms": 1.4, "density_g_per_cm3": 5.59, "volume_Å3_per_atom": 19.91, "magnetic_order": "none", "dimensions_of_bonding": 3, "is_polar": false, "nearest_neighbours_Å": {"Sc–Cu": 2.96, "Sc–In": 2.96}, "neighbours": {"Sc": "4 In at 2.96 Å, 4 Cu at 2.96 Å and 6 Sc at 3.41 Å", "Cu": "8 Sc at 2.96 Å and 6 In at 3.41 Å", "In": "8 Sc at 2.96 Å and 6 Cu at 3.41 Å"}, "lowest_mixture_of_other_formulas": [{"formula": "Sc2Cu2In", "space_group": "P4_2/mnm", "share_of_atoms": 0.625, "formation_energy_eV_per_atom": -0.421, "structure_is_from": "OQMD"}, {"formula": "Sc2In", "space_group": "P6_3/mmc", "share_of_atoms": 0.375, "formation_energy_eV_per_atom": -0.477, "structure_is_from": "the Materials Project"}], "energy_above_that_mixture_meV_per_atom": 72}, "notes_on_the_results": {"notes": ["Another structure of this formula, one from Alexandria in space group P4/mmm, lies 44 meV per atom below the crystal. That structure has a formation energy of −0.414 eV per atom and 19.6 Å³ per atom, and is listed with 4 atoms in its primitive cell. On its own mesh of k-points, that structure's gap is zero in r²SCAN.", "The relaxed crystal is itself among the listed phases, one built by analogy with a form of Sc₂AgIn.", "No lower state came from starting with parallel or opposed spins."]}, "run_times": {"relaxation_and_ground_state": ["The learned potential PET-MAD, first guess at the structure, which DFT may not use (4 atoms): 11 s on 4 vCPUs (AMD EPYC).", "r²SCAN single point, 11 runs: from 6 s (4 atoms, 5×5×5 k-mesh, spin-polarised) to 23 s (8 atoms, 256 k-points, spin-polarised, light settings) on 4 vCPUs (Intel Xeon), summing to 2.1 min.", "r²SCAN relaxation, 2 runs (4 atoms, 4 steps): 9 s (8×8×8 k-mesh) and 20 s (14×14×14 k-mesh) on 4 vCPUs (Intel Xeon).", "r²SCAN single point with band energies (4 atoms, 8×8×8 k-mesh, bands at 108 k-points): 10 s on 4 vCPUs (Intel Xeon).", "Together these used 12 vCPU-minutes."]}}